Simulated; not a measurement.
{"formula": "Al4Sb3As", "space_group": "P-43m", "property": "a dopant's or impurity's charge states, levels and formation energy", "of": {"defect": "interstitial Pt"}, "series": ["Guests between the atoms in Al4Sb3As (P-43m)", "Pt between the atoms in different crystals"], "results": {"r²SCAN+rVV10": {"method": {"name": "r²SCAN+rVV10 supercell at one k-point, searched from several starting structures in PBEsol, corrected for its size, and set against HSE06's band edges, with the energies of the states that are stable or nearly so from a larger supercell of 96 atoms at four k-points", "program": "VASP 6.6.1 for the supercells and the alignment of the band edges, and our DFT code for the host's permittivities, gap in HSE06 and competing phases, with our own scripts for the search, the relaxations and the size correction", "known_error": "As it's run here, against 10 measured levels of interstitials (all in Si or Ge), this method was 0.08 eV off on average, or 7% of the gap (18% at worst), where guessing mid-gap is 27% off. Any that it didn't find in the gap (2) count as at its edge. That passed our mark. As it's run here, against 33 measured levels of 4d and 5d metals on a site (21 in Si or Ge), this method was 0.18 eV off on average, or 14% of the gap (35% at worst), and mostly too high, where guessing mid-gap is 26% off. Any that it didn't find in the gap (5) count as at its edge. That passed our mark. The tests of the method as it's run here weren't blind: the calculation, and our rules for which values count, were refined after results on those cases had been seen, though nothing was fitted to them. Formation energies were checked only for 8 interstitial 3d metals in Si, and were 0.43 eV (16%) from measured ones on average, and mostly too low.", "formation_energies": "They are VASP's, all raised by 0.04 eV, which is our DFT code's difference from it on single points at a charge of 0, each with its own elements. That is because VASP's PAW files here are lighter."}, "values": {"host_band_gap_in_HSE06_eV": 1.42, "stable_charges": [1, 0], "transition_levels": [{"charges": "+1/0", "above_valence_band_eV": 0.19, "below_conduction_band_eV": 1.23}], "formation_energy_with_fermi_level_at_valence_band_top_eV": {"+3": 3.01, "+2": 2.62, "+1": 2.44, "0": 2.63, "-1": 4.1, "-2": 5.52}, "formation_energy_with_fermi_level_in_mid_gap_eV": 2.63, "growth_for_these_energies": {"favours_the_defect": "most", "chemical_potentials_from_elements_at_0_K_eV": {"Pt": -1.91}, "in_equilibrium_with": ["the phases into which the crystal would decompose, in its place", "elemental Sb", "solid AlSb from the Materials Project", "solid Pt₂Al₃ from the Materials Project"]}, "unpaired_electrons": {"+1": 1, "0": 0}}, "bader_charges": {"method": "Bader's partition of r²SCAN+rVV10's density in our DFT code, on VASP's structures and spins, in units of e. They are usually much smaller than formal charges.", "by_the_cell's_charge": {"+1": {"guest": -1.5, "nearest_neighbours": [{"element": "Al", "count": 3, "mean_charge": 1.94, "in_the_perfect_crystal": 1.91}, {"element": "Sb", "count": 2, "mean_charge": -1.17, "in_the_perfect_crystal": -1.87}, {"element": "As", "count": 1, "mean_charge": -1.68, "in_the_perfect_crystal": -2.03}]}, "0": {"guest": -1.5, "nearest_neighbours": [{"element": "Al", "count": 3, "mean_charge": 1.96, "in_the_perfect_crystal": 1.91}, {"element": "Sb", "count": 2, "mean_charge": -1.42, "in_the_perfect_crystal": -1.87}, {"element": "As", "count": 1, "mean_charge": -1.68, "in_the_perfect_crystal": -2.03}]}}}, "second_code": {"method": "Our DFT code repeated the stable states in r²SCAN+rVV10 as single points on VASP's structures and spins, with its own PAW files and its own energies of the elements. It then searched each for a lower electronic state, with the spin free and the atoms held. The structures, the band edges, any change in a larger supercell and any hydrogen-like estimate are taken from the first calculation, so those aren't checked.", "levels_above_valence_band": {"(+1/0)": {"VASP_eV": 0.19, "dft_eV": 0.2, "difference_as_percent_of_the_gap": 0.4}}, "formation_energy_from_the_elements_in_mid_gap": {"VASP_eV": 0.69, "dft_eV": 0.72, "difference_as_percent": 5.2}, "search_by_charge": {"+1": "It found no state more than 0.05 eV lower.", "0": "It found no state more than 0.05 eV lower."}}, "g0w0": {"method": "Our DFT code ran G₀W₀ from r²SCAN, without spin–orbit coupling, on the host's own cell, with a k-mesh of 4×4×4, and on the defect's closed shells, with the supercell's 48 sites and one k-point. A closed shell's quasiparticle gives the level with the atoms held, and our own code corrects that for the cell's size, taking its charge as a point. VASP's energy of the relaxation that follows is added where an electron leaves, and subtracted where one arrives. A level that takes several electrons at once is the mean of its steps. These levels weren't converged in the cell's size or checked against measurements, and a d or f level can depend strongly on the functional from which G₀W₀ starts.", "host's_gap_eV": 1.66, "levels": {"(+1/0)": {"r²SCAN+rVV10's_level_as_percent_of_HSE06's_gap": 13, "G₀W₀'s_level_above_its_valence_band_eV": 0.18, "as_percent_of_its_gap": 11, "steps": [{"from_charge": 0, "to_charge": 1, "G₀W₀'s_level_with_the_atoms_held_eV": -0.14, "r²SCAN+rVV10's_relaxation_energy_eV": 0.17, "change_in_a_larger_supercell_eV": 0.14}]}}}}, "HSE06": {"method": {"name": "HSE06 supercell at one k-point, with the atoms relaxed from where r²SCAN+rVV10 left them after a search in PBEsol, and corrected for its size, with r²SCAN+rVV10's changes of energy in a larger supercell of 96 atoms at four k-points", "program": "Our DFT code, after the semilocal runs in VASP 6.6.1, with our own scripts for the search, the relaxations and the size correction", "known_error": "As it's run here, against 9 measured levels of interstitials (all in Si or Ge), this method was 0.13 eV off on average, or 12% of the gap (28% at worst), where guessing mid-gap is 26% off. Any that it didn't find in the gap (2) count as at its edge. That missed our pass mark, since it lacked over a fifth of the levels. It gave no value for 1 more. As it's run here, against 33 measured levels of 4d and 5d metals on a site (21 in Si or Ge), this method was 0.12 eV off on average, or 10% of the gap (32% at worst), and mostly too high, where guessing mid-gap is 26% off. Any that it didn't find in the gap (6) count as at its edge. That passed our mark. The tests of the method as it's run here weren't blind: the calculation, and our rules for which values count, were refined after results on those cases had been seen, though nothing was fitted to them."}, "values": {"host_band_gap_eV": 1.42, "stable_charges": [1, 0], "transition_levels": [{"charges": "+1/0", "above_valence_band_eV": 0.09, "below_conduction_band_eV": 1.33}]}}, "DD-RSH-CAM": {"method": {"name": "DD-RSH-CAM supercell at one k-point, with the atoms relaxed from where r²SCAN+rVV10 left them after a search in PBEsol, and corrected for its size, with r²SCAN+rVV10's changes of energy in a larger supercell of 96 atoms at four k-points", "program": "Our DFT code, after the semilocal runs in VASP 6.6.1, with our own scripts for the search, the relaxations and the size correction", "known_error": "As it's run here, against 9 measured levels of interstitials (all in Si or Ge), this method was 0.23 eV off on average, or 20% of the gap (54% at worst), and mostly too high, where guessing mid-gap is 26% off. Any that it didn't find in the gap (2) count as at its edge. That missed our pass mark, since it lacked over a fifth of the levels. It gave no value for 1 more. As it's run here, against 31 measured levels of 4d and 5d metals on a site (21 in Si or Ge), this method was 0.17 eV off on average, or 13% of the gap (32% at worst), and mostly too high, where guessing mid-gap is 25% off. Any that it didn't find in the gap (6) count as at its edge. That passed our mark. It gave no value for 2 more. The tests of the method as it's run here weren't blind: the calculation, and our rules for which values count, were refined after results on those cases had been seen, though nothing was fitted to them."}, "values": {"host_band_gap_eV": 1.47, "stable_charges": [1, 0], "transition_levels": [{"charges": "+1/0", "above_valence_band_eV": 0.1, "below_conduction_band_eV": 1.37}]}}}, "formation_energy_from_the_elements_in_mid_gap": {"about": "The guest comes from its element at 0 K, and any atom that it replaces returns to its own, so no compound limits their chemical potentials. The Fermi level is in the middle of HSE06's gap, and each method has its own lowest charge there. The elements have r²SCAN's structures and magnetic orders in each method, but for weak moments and moves worth under 0.05 eV, and any change that r²SCAN found in a larger supercell is added in each. Unless it's noted otherwise, the r²SCAN and rev-vdW-DF2 values are VASP's, shifted by our DFT code's difference from it on single points in r²SCAN. The HSE06 value comes from the same code and supercells as its levels, with no dispersion forces. The rev-vdW-DF2 value comes from single points in VASP on r²SCAN's structures and spins, at each charge within 0.5 eV of the lowest in r²SCAN. HSE06's and rev-vdW-DF2's formation energies haven't been checked against measurements. HSE06's value rests on elemental Pt, and a hybrid is poorly suited to a metal with partly filled d bands.", "r²SCAN+rVV10": {"program": "VASP, shifted towards our DFT code", "charge": 0, "energy_eV": 0.72}, "HSE06": {"program": "our DFT code", "charge": 0, "energy_eV": 0.39, "by_charge_with_fermi_level_at_valence_band_top_eV": {"+1": 0.3, "0": 0.39}}, "rev-vdW-DF2": {"program": "VASP, shifted towards our DFT code", "charge": 0, "energy_eV": 0.82}, "agreement": {"on_the_sign": "they agree", "spread_eV": 0.43, "spread_as_percent_of_the_mean_size": 67}}, "explaining_quantities": {"about": "These are for the first supercell, and the charges that came out stable, except those whose energy is only an estimate. Each functional relaxes from the last one's structure, and stops once it's predicted to gain under 8 meV more (16 in r²SCAN, after its first step), so distances may be a few hundredths of an Å off its own minimum, or still the last one's. One k-point can split bonds that should be equal, by as much as 6% for a soft centre in a narrow gap, and so a splitting of that size doesn't show a real distortion. A guest's move off its site may be false too. Orbitals are Kohn–Sham ones at the supercell's one k-point, which misses the band edges, and count from that functional's own valence-band top with no correction for the cell's charge, so they aren't transition levels. The nearest atoms needn't all be bonded.", "host_band_edges_on_r²SCAN+rVV10's_structure_with_the_mean_potentials_aligned": {"r²SCAN+rVV10": {"valence_band_top_eV": 0.0, "conduction_band_bottom_eV": 1.13}, "HSE06": {"valence_band_top_eV": -0.26, "conduction_band_bottom_eV": 1.17}}, "host_static_permittivity_in_r²SCAN_principal_values": [11.3, 11.3, 11.3], "r²SCAN+rVV10": {"moments_and_shares": "within VASP's atomic spheres", "by_charge": {"+1": {"no_atom_moved_in_this_functional": true, "nearest_atoms_Å": {"Al": [2.49, 2.5, 2.58], "Sb": [2.61, 2.72], "As": [2.62]}, "largest_move_of_a_host_atom_Å": 0.25, "the_cell's_moment_μB": 1, "moment_on_the_guest_μB": 0.14, "highest_filled_orbital": {"eV": -0.4, "percent_on_the_guest": 20}, "lowest_empty_orbital": {"eV": 0.04, "percent_on_the_guest": 28}}, "0": {"no_atom_moved_in_this_functional": true, "nearest_atoms_Å": {"Al": [2.48, 2.5, 2.51], "As": [2.57], "Sb": [2.69, 2.69]}, "largest_move_of_a_host_atom_Å": 0.19, "the_cell's_moment_μB": 0, "highest_filled_orbital": {"eV": -0.19, "percent_on_the_guest": 28}, "lowest_empty_orbital": {"eV": 1.43, "percent_on_the_guest": 25}}}}, "HSE06": {"moments_and_shares": "Hirshfeld's and Voronoi's, in our DFT code", "by_charge": {"+1": {"nearest_atoms_Å": {"Al": [2.49, 2.5, 2.6], "Sb": [2.6, 2.72], "As": [2.63]}, "largest_move_of_a_host_atom_Å": 0.25, "the_cell's_moment_μB": 1, "moment_on_the_guest_μB": 0.15, "highest_filled_orbital": {"eV": -0.42, "percent_on_the_guest": 8}, "lowest_empty_orbital": {"eV": 0.39, "percent_on_the_guest": 13}}, "0": {"no_atom_moved_in_this_functional": true, "nearest_atoms_Å": {"Al": [2.49, 2.5, 2.51], "As": [2.57], "Sb": [2.69, 2.7]}, "largest_move_of_a_host_atom_Å": 0.19, "the_cell's_moment_μB": 0, "highest_filled_orbital": {"eV": -0.21, "percent_on_the_guest": 12}, "lowest_empty_orbital": {"eV": 1.81, "percent_on_the_guest": 8}}}}, "DD-RSH-CAM": {"moments_and_shares": "Hirshfeld's and Voronoi's, in our DFT code", "by_charge": {"+1": {"nearest_atoms_Å": {"Al": [2.49, 2.49, 2.6], "Sb": [2.6, 2.72], "As": [2.63]}, "largest_move_of_a_host_atom_Å": 0.24, "the_cell's_moment_μB": 1, "moment_on_the_guest_μB": 0.14, "highest_filled_orbital": {"eV": -0.44, "percent_on_the_guest": 7}, "lowest_empty_orbital": {"eV": 0.44, "percent_on_the_guest": 12}}, "0": {"nearest_atoms_Å": {"Al": [2.49, 2.5, 2.51], "As": [2.58], "Sb": [2.68, 2.69]}, "largest_move_of_a_host_atom_Å": 0.18, "the_cell's_moment_μB": 0, "highest_filled_orbital": {"eV": -0.26, "percent_on_the_guest": 10}, "lowest_empty_orbital": {"eV": 1.88, "percent_on_the_guest": 7}}}}}, "structure": {"host": {"relaxed_in": "r²SCAN+rVV10", "relaxed_by": "our DFT code", "cell": {"a": 6.035}, "sites": [["Al", "4e", 0.2401, 0.2401, 0.2401], ["Sb", "3c", 0, 0.5, 0.5], ["As", "1a", 0, 0, 0]], "starting_structure": "an ordered model of a disordered alloy, made by putting other elements into a structure from the Materials Project or the Crystallography Open Database and relaxing it with the learned potential PET-OMat"}, "defect_in_r²SCAN+rVV10": {"supercell_vectors_Å": [[-6.035, -6.035, 6.035], [-6.035, 6.035, 6.035], [-6.035, 0.0, -12.07]], "the_16_nearest_atoms_from_the_guest_by_charge_Å": {"+1": [["Al", 0.82, -2.3, 0.45], ["Al", -2.37, 0.67, 0.4], ["Al", 0.73, 0.67, -2.38], ["Sb", -0.77, -0.83, 2.35], ["As", 2.33, -0.78, -0.9], ["Sb", -0.79, 2.41, -0.98], ["Sb", 2.2, 2.23, 2.11], ["Al", 3.71, 0.7, 0.57], ["Al", 0.84, 0.7, 3.79], ["Al", 0.78, 3.86, 0.58], ["Al", -2.38, -2.21, -2.36], ["Sb", -0.83, -3.81, -0.93], ["As", -3.86, -0.79, -0.94], ["Sb", -0.79, -0.81, -3.94], ["Sb", -3.8, 2.15, 2.08], ["Sb", 2.2, -3.76, 2.16]], "0": [["Al", 0.76, -2.27, 0.68], ["Al", 0.75, 0.69, -2.28], ["Al", -2.34, 0.64, 0.63], ["As", 2.32, -0.77, -0.8], ["Sb", -0.84, -0.84, 2.41], ["Sb", -0.82, 2.42, -0.85], ["Al", 3.68, 0.69, 0.69], ["Sb", 2.17, 2.24, 2.22], ["Al", -2.37, -2.19, -2.2], ["Sb", -0.82, -3.81, -0.79], ["Sb", -0.82, -0.78, -3.82], ["Al", 0.76, 0.69, 3.86], ["As", -3.86, -0.76, -0.78], ["Al", 0.76, 3.87, 0.69], ["Al", 3.64, -2.28, -2.29], ["Sb", -3.83, 2.2, 2.18]]}}}, "notes": {"on all the methods": ["Charges from +4 to −2 were calculated, in a supercell of 48 atoms whose images lie 10.5 Å apart. There, at one mean-value k-point, away from Γ, VASP relaxed 197 defect structures with PBEsol, and then, with r²SCAN+rVV10, the best at each charge that the defect held. A relaxation stops, often at its first step in the second functional, once it is predicted to gain under 4 meV more in the first or 8 meV in the second (16 after its first step), and that gain is counted. One that runs out of steps may have up to 50 meV left. The size correction (after Kumagai and Oba) uses a static permittivity of 11.3. Of the structures in PBEsol, 144 began from random places, at charges of +3, +2, +1, 0, −1 and −2, and five of these came to no usable end. An earlier best structure at each such charge was also relaxed further in PBEsol, towards a tolerance of 0.2 meV. Where PBEsol left other forms near the best there, the lowest few were relaxed in r²SCAN+rVV10 too. Last, ten in PBEsol began from the best structure of a nearby charge. That stage found no clearly lower state that is counted. Since the first supercell's size can decide between close structures, one more of them, at a charge of 0, was relaxed in r²SCAN+rVV10 in a larger one too. No clearly lower state came of that.", "Only its likeliest places and some random ones were calculated, so a lower one may have been missed.", "A guest that takes a host atom's site, and leaves that atom between the others, can count as this defect too, but the search often misses such forms. The values aren't compared with those of the two as separate defects, which may cost less.", "Only the nearest neighbours are listed, so longer bonds may be left out.", "Every value leaves out spin–orbit coupling, which in r²SCAN+rVV10 narrows the host's gap by 0.18 eV (16%). It is strong in the 5d shell of Pt, so any level or spin that involves that shell is less sure.", "The host was relaxed with its symmetry kept. On a coarser k-mesh that both codes took, VASP's gap with the supercell's PAW files differs from our DFT code's in HSE06 by +0.018 eV (+1.3%), and in DD-RSH-CAM by +0.088 eV (+6.0%). The conduction-band bottom is set by our DFT code's gap, so depths below it from VASP's cells would change by as much against VASP's own.", "DD-RSH-CAM's share of exact exchange comes from the electronic permittivity in r²SCAN, and wasn't made self-consistent. Fitted to the screening in the random-phase approximation on r²SCAN's bands, its inverse range is 1.16 Å⁻¹.", "The search can still miss a lower structure. In 91 settled defects of a random sample, twelve further random starting structures at each charge that they held lowered the least energy at some Fermi level by over 0.1 eV in 11, in r²SCAN's first supercell. The median of those falls was 0.4 eV (17% of the gap), and the largest 1.9 eV. Counting unstable charges too, 27 of 424 states fell by over 0.1 eV. This record's search had one more round than was tested there, and how often that still misses a structure wasn't measured.", "To scale any error here, 0.1 eV is 7% of this crystal's gap in HSE06. The tests and other runs of ours that the methods' notes cite mostly used earlier builds of the programs."], "on r²SCAN+rVV10": ["Aligned by the mean electrostatic potential, HSE06's valence-band top lies 0.26 eV below r²SCAN+rVV10's, and its conduction-band bottom 0.04 eV above r²SCAN+rVV10's, whose gap is 1.13 eV with the supercell's settings. Unless it is said below, a deep level stays put while those edges move, so its depth changes by that edge's shift.", "With r²SCAN+rVV10, VASP also relaxed the states that are stable or nearly so in a larger supercell, of 96 atoms whose images lie 14.8 Å apart, and corrected them likewise. That changed their energies by 0.00 eV at +2, −0.10 eV at +1, +0.04 eV at 0, 0.00 eV at −1 and −0.02 eV at −2. In that cell they and the perfect crystal were last relaxed with four k-points in place of one, which by itself changed their energies by up to 0.10 eV. The results include those changes, while the structures and the relaxation that follows a capture are the first cell's. Any other charge takes the change of the nearest one that was repeated. Counting from the valence-band top, the first cell alone gave (+1/0) at 0.05 eV. A still larger cell might move (+1/0) by up to as much again, either way.", "No negative state was found to be stable in the gap (though the crossing (0/−2) lies only 0.02 eV inside the conduction band).", "At a charge of +1, with one unpaired electron and 63% of the atoms' spin on one Sb and one Pt, it has 3 Al at 2.49 to 2.58 Å, 2 Sb at 2.61 to 2.72 Å and 1 As at 2.62 Å. At a charge of 0, it has 3 Al at 2.48 to 2.51 Å, 1 As at 2.57 Å and 2 Sb at 2.69 Å.", "At a charge of −2 it or the atoms near it can rearrange, but the best such structure that was found misses being stable by 0.03 eV where it comes nearest: it has 4 Al at 2.43 to 2.47 Å, 1 As at 2.73 Å and 2 Sb at 2.82 Å, and one Al atom has moved 0.9 Å towards it.", "These energies put the crystal 26 meV per atom above its competing phases of other formulas, which is within the functional's error, so it is taken as level with them, which narrows the chemical potentials' range or fixes them. From its element at 0 K, whatever else that would form, it costs 1.91 eV less.", "The atoms then move, by 2.6 amu^½ Å in mass-weighted distance, and give 0.18 eV to phonons. Of that relaxation, 0.02 eV is the correction for the cell's size, mostly for the ions' polarisation beyond it. The motion and its forces are only those within the cell. By the forces that set off that motion, the phonons' mean energy is 27 meV. Any error in HSE06's gap passes into these energies. This isn't the light of a transition within Pt's own d or f shells, which wasn't calculated. In our tests of an earlier version of this method in GaN, emission peaks were 0.15 to 0.9 eV too low, or 4 to 26% of its gap. In r²SCAN+rVV10 a larger supercell with four k-points makes the relaxation energy 44% lower. If the defect's level is nearly degenerate, those four can hide a real Jahn–Teller distortion, and that cell's value may itself be too low. Neither cell's value is known to be right. This capture's own is the first cell's, so it and the distance, Huang–Rhys factor, barrier and emission that go with it can't be trusted. The zero-phonon line doesn't depend on it.", "Where Pt has a partly filled d or f shell, its levels are less sure, since r²SCAN misplaces such a shell.", "With the Fermi level at the valence-band top, the formation energy is 3.69 eV at a charge of +4. By these runs that charge is never stable, and in a larger cell the defect may not keep it.", "At a charge of +3 and +2, where it isn't stable, the last carriers may be the band's own, which only so small a cell holds near the defect. The size correction reaches 1.7 eV in the first supercell, so the energy at a charge of +3 is less sure. The level (+1/0) lies inside r²SCAN's own valence band, and would leave the gap if it moved with that edge to HSE06's.", "The chemical potentials rest on energies at 0 K in r²SCAN+rVV10, by our DFT code, of the elements, the host and any competing phases, each relaxed within its symmetry and searched for lower magnetic states in small cells. Those phases were picked from lists of known and predicted crystals by earlier calculations and learned potentials' estimates, so one may have been missed. Unmeasured cells that seem to be only the host with a little of the guest weren't counted."], "on HSE06": ["Our DFT code then relaxed the perfect cell and eight of the defect's structures in HSE06, on the same lattice but without dispersion forces. The perfect cell's atoms moved by up to 0.01 Å, which gained 0.00 eV, and the defect's structures were given the same moves beforehand. The valence-band top and the gap of 1.42 eV are HSE06's by our DFT code for the crystal's own cell, whose atoms were relaxed likewise, but on a k-mesh and with its symmetry kept. That hardly changed the gap.", "At each structure's end our DFT code searched for a lower electronic state, with the net spin free. The atoms were held in that search, so it can miss a state that is lower only once they have moved. For the states that count it found none more than 0.03 eV lower.", "With r²SCAN+rVV10, VASP also relaxed the states that are stable or nearly so in a larger supercell, of 96 atoms whose images lie 14.8 Å apart, and corrected them likewise. That changed their energies by 0.00 eV at +2, −0.10 eV at +1, +0.04 eV at 0, 0.00 eV at −1 and −0.02 eV at −2. In that cell they and the perfect crystal were last relaxed with four k-points in place of one, which by itself changed their energies by up to 0.10 eV. HSE06 wasn't run in that cell, and its energies at those charges are given the same changes. A still larger cell might move a level by up to as much again, either way. Any other charge takes the change of the nearest one that was repeated.", "As the Fermi level rises through the gap, the defect's charge goes from +1 to 0. (+1/0) lies 0.09 eV above the valence-band top and 1.33 eV below the conduction-band bottom. No negative state was found to be stable in the gap (though the crossing (0/−2) lies only 0.06 eV inside the conduction band).", "Counting from the valence-band top, the study from r²SCAN+rVV10's energies, in the same gap, has (+1/0) at 0.19 eV.", "At a charge of +1, with one unpaired electron and 38% of the atoms' spin on one Sb, it has 3 Al at 2.49 to 2.60 Å, 2 Sb at 2.60 to 2.72 Å and 1 As at 2.63 Å. At a charge of 0, it has 3 Al at 2.50 Å, 1 As at 2.57 Å and 2 Sb at 2.69 Å.", "At a charge of −2 it can rearrange, but the best such structure that was found misses being stable by 0.11 eV where it comes nearest: it has 4 Al at 2.43 to 2.47 Å, 1 As at 2.72 Å and 2 Sb at 2.81 Å, and one Al atom has moved 0.9 Å towards it.", "The defect's own relaxation in HSE06 gained 0.01 eV at +4, 0.01 eV at +3, 0.01 eV at +2, 0.02 eV at +1, 0.00 eV at 0, 0.00 eV at −1 and 0.01 eV at −2.", "Where Pt has a partly filled d or f shell, its levels are less sure, since its starting structures and spins come from semilocal functionals, and a hybrid too can misplace such a shell.", "The level (+1/0) lies so near the valence-band top that the charge +1 may not be stable.", "The search can miss holes that are trapped on separate anions, and the hybrid was given a further start for them only where its notes say so, on one choice of atoms. So a state with several holes may lie lower than any here, by some tenths of an eV or more, which would move or add levels on the valence band's side."], "on DD-RSH-CAM": ["Our DFT code then relaxed the perfect cell and eight of the defect's structures in DD-RSH-CAM, on the same lattice but without dispersion forces. The perfect cell's atoms hardly moved. The valence-band top and the gap of 1.47 eV are DD-RSH-CAM's by our DFT code for the crystal's own cell, whose atoms were relaxed likewise, but on a k-mesh and with its symmetry kept. That hardly changed the gap. DD-RSH-CAM's share of exact exchange falls from 100% at short range to 10% at long range, which is the inverse of the crystal's electronic permittivity, and is half way between at 0.4 Å.", "At each structure's end our DFT code searched for a lower electronic state, with the net spin free. The atoms were held in that search, so it can miss a state that is lower only once they have moved. For the states that count it found none more than 0.03 eV lower.", "With r²SCAN+rVV10, VASP also relaxed the states that are stable or nearly so in a larger supercell, of 96 atoms whose images lie 14.8 Å apart, and corrected them likewise. That changed their energies by 0.00 eV at +2, −0.10 eV at +1, +0.04 eV at 0, 0.00 eV at −1 and −0.02 eV at −2. In that cell they and the perfect crystal were last relaxed with four k-points in place of one, which by itself changed their energies by up to 0.10 eV. DD-RSH-CAM wasn't run in that cell, and its energies at those charges are given the same changes. A still larger cell might move a level by up to as much again, either way. Any other charge takes the change of the nearest one that was repeated.", "As the Fermi level rises through the gap, the defect's charge goes from +1 to 0. (+1/0) lies 0.10 eV above the valence-band top and 1.37 eV below the conduction-band bottom. No negative state was found to be stable in the gap (though the crossing (0/−1) lies only 0.14 eV inside the conduction band).", "Counting from the valence-band top, the study from r²SCAN+rVV10's energies, in HSE06's gap of 1.4 eV, has (+1/0) at 0.19 eV.", "At a charge of +1, with one unpaired electron and 37% of the atoms' spin on one Sb, it has 3 Al at 2.49 to 2.60 Å, 2 Sb at 2.60 to 2.72 Å and 1 As at 2.63 Å. At a charge of 0, it has 3 Al at 2.49 to 2.51 Å, 1 As at 2.58 Å and 2 Sb at 2.69 Å.", "At a charge of −2 it can rearrange, but the best such structure that was found misses being stable by 0.15 eV where it comes nearest: it has 4 Al at 2.43 to 2.47 Å, 1 As at 2.72 Å and 2 Sb at 2.81 Å, and one Al atom has moved 0.9 Å towards it.", "The defect's own relaxation in DD-RSH-CAM gained 0.01 eV at +4, 0.01 eV at +3, 0.01 eV at +2, 0.01 eV at +1, 0.01 eV at 0, 0.01 eV at −1 and 0.01 eV at −2.", "Where Pt has a partly filled d or f shell, its levels are less sure, since its starting structures and spins come from semilocal functionals, and a hybrid too can misplace such a shell.", "The level (+1/0) lies so near the valence-band top that the charge +1 may not be stable.", "The search can miss holes that are trapped on separate anions, and the hybrid was given a further start for them only where its notes say so, on one choice of atoms. So a state with several holes may lie lower than any here, by some tenths of an eV or more, which would move or add levels on the valence band's side."]}, "run_times": ["HSE06 single point, with a search for lower states, in our DFT code (48 atoms): 194 s on 8 vCPUs (Intel Xeon).", "HSE06 relaxation, with a search for lower states, in our DFT code, 9 runs (48 to 49 atoms): 167 to 766 s each on 8 vCPUs (AMD EPYC, Intel Xeon).", "HSE06 band edges of the host in our DFT code, 2 runs (8 atoms): 10 to 18 s each on 16 vCPUs (Intel Xeon).", "HSE06 relaxation of the host's own cell in our DFT code (8 atoms): 12 s on 8 vCPUs (Intel Xeon).", "DD-RSH-CAM single point, with a search for lower states, in our DFT code (48 atoms): 481 s on 8 vCPUs (Intel Xeon).", "DD-RSH-CAM relaxation, with a search for lower states, in our DFT code, 9 runs (48 to 49 atoms): 150 to 914 s each on 8 vCPUs (AMD EPYC, Intel Xeon).", "DD-RSH-CAM band edges of the host in our DFT code, 2 runs (8 atoms): 21 to 41 s each on 16 vCPUs (Intel Xeon).", "DD-RSH-CAM relaxation of the host's own cell in our DFT code (8 atoms): 22 s on 8 vCPUs (Intel Xeon).", "HSE06 single point of a reference in our DFT code (1 atoms): 9 s on 8 vCPUs (AMD EPYC).", "r²SCAN+rVV10 single point, with a search for lower states, in our DFT code, 3 runs (48 to 49 atoms): 75 to 107 s each on 8 vCPUs (AMD EPYC, Intel Xeon).", "r²SCAN+rVV10 single point of a reference in our DFT code (1 atoms): 4 s on 8 vCPUs (AMD EPYC).", "G₀W₀ of the host in our DFT code (8 atoms): 23 s on 16 vCPUs (AMD EPYC).", "G₀W₀ of a doped supercell in our DFT code (49 atoms): 59 s on 16 vCPUs (AMD EPYC)."]}